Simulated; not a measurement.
{"formula": "Y2O3", "space_group": "Ia-3", "property": "point defect", "of": {"defect": "S on O's site"}, "method": {"name": "r²SCAN supercell at one k-point, searched from several starting structures in PBEsol, corrected for its size, and set against HSE06's band edges, with the energies of the states that are stable or nearly so from a larger supercell of 160 atoms", "program": "VASP 6.6.1, with our DFT code for the band edges and the permittivity, and pydefect 0.10.1 for the correction", "known_error": "This sort of defect wasn't checked systematically, but donors' levels deeper than 0.1 eV were 0.4 eV from measured ones on average, and anion vacancies' 0.6 eV; formation energies were 0.5 eV off for Schottky and Frenkel pairs, nearly all in halides, and a like calculation of neutral oxygen vacancies was 0.8 eV off; those tests had no larger supercell."}, "notes": ["The remaining notes are on the crystal's structure and ground state.", "The gap in r²SCAN is typically 20 to 30% too narrow, by our tests."], "caution": "Some of these results are doubtful; see the notes after them.", "structure": {"cell": {"a": 10.61}, "sites": [["Y", "8a", 0, 0, 0], ["Y", "24d", 0.2826, 0, 0.25], ["O", "48e", 0.0983, 0.1408, 0.6299]], "relaxed_in": "r²SCAN", "starting_structure": "a measured one from the Crystallography Open Database"}, "values": {"host_band_gap_eV": 5.65, "stable_charges": [4, 2, 0], "further_charges_may_be_stable": true, "transition_levels": [{"charges": "+4/+2", "above_valence_band_eV": 0.93, "below_conduction_band_eV": 4.72}, {"charges": "+2/0", "above_valence_band_eV": 1.67, "below_conduction_band_eV": 3.98}], "formation_energy_with_fermi_level_at_valence_band_top_eV": {"+4": -3.06, "+3": -1.47, "+2": -1.2, "0": 2.15}, "formation_energy_with_fermi_level_in_mid_gap_eV": 2.15, "growth_for_these_energies": {"favours_the_defect": "most", "chemical_potentials_from_elements_at_0_K_eV": {"S": -0.47, "O": -2.25}, "in_equilibrium_with": ["solid Y₂O₂S from the Materials Project"]}}, "ground_state": {"method": "r²SCAN", "program": "our DFT code", "energy_above_hull_meV_per_atom": 0, "magnetic_order": "none"}, "notes_on_the_results": {"notes": ["Charges from +4 to −2 were calculated, in a supercell of 80 atoms whose images lie 10.6 Å apart. There, at one mean-value k-point, away from Γ, VASP relaxed 49 defect structures with PBEsol, and then, with r²SCAN, the best at each charge that the defect held. A relaxation stops, often at its first step in the second functional, once it is predicted to gain under 4 meV more in the first or 8 meV in the second, and that gain is counted. One that runs out of steps may have up to 50 meV left. The size correction (after Kumagai and Oba) uses a static permittivity of 12.8.", "Aligned by the mean electrostatic potential, HSE06's valence-band top lies 0.74 eV below r²SCAN's, and its conduction-band bottom 0.24 eV above r²SCAN's, whose gap is 4.67 eV with the supercell's settings. Unless it is said below, a deep level stays put while those edges move, so its depth changes by that edge's shift.", "With r²SCAN, VASP also relaxed the states that are stable or nearly so in a larger supercell, of 160 atoms whose images lie 15.0 Å apart, and corrected them likewise. That changed their energies by +0.17 eV at +4, +0.14 eV at +3, +0.03 eV at +2, −0.02 eV at +1, −0.03 eV at +1 with the hole trapped, −0.04 eV at 0, 0.00 eV at −1 and +0.08 eV at −2. The results include those changes, while the structures, the relaxation that follows a capture and any other state's energy are the first cell's. Counting from the valence-band top, the first cell alone gave (+4/+2) at 1.00 eV; (+2/0) at 1.71 eV; (0/−1) at 5.15 eV. Not all of that is settled.", "The level (+4/+2) takes more than one electron at once (negative U), and there the charge +3 lies 0.66 eV higher. The level (+2/0) takes more than one electron at once, but there the charge +1 lies 0.08 eV higher with its hole self-trapped (and its self-interaction taken out), so near that a negative U isn't shown.", "At a charge of 0, it has 4 Y at 2.47 to 2.72 Å and 2 O at 2.90 to 2.99 Å, where O had 4 Y at 2.25 to 2.33 Å and 1 O at 2.93 Å, and lies 0.4 Å off the site. At a charge of −1, with one unpaired electron and 76% of the atoms' spin on four Y, it has 4 Y at 2.51 to 2.70 Å and 2 O at 2.93 to 3.00 Å, where O had 4 Y at 2.25 to 2.33 Å and 2 O at 2.93 to 3.12 Å, and lies 0.4 Å off the site. At a charge of +2, it has 1 O at 1.72 Å, where O had 4 Y at 2.25 to 2.33 Å (of which 4 Y are now 2.56 to 3.68 Å away), and lies 1.3 Å off the site. At a charge of +4, it has 2 O at 1.64 Å, where O had 4 Y at 2.25 to 2.33 Å (of which 4 Y are now 2.83 to 4.68 Å away), and lies 2.2 Å off the site.", "The following capture's numbers are only for information, and aren't settled, since one of its two states is never stable. At a charge of +1 the defect can capture an electron from the conduction-band bottom, which frees 4.06 eV. The atoms then move, by 2.8 amu^½ Å in mass-weighted distance, and give 1.26 eV to phonons, so the emission peaks at 2.81 eV. Of that relaxation, 0.33 eV is the correction for the cell's size, mostly for the ions' polarisation beyond it. The motion and its forces are only those within the cell. By the forces that set off that motion, the phonons' mean energy is 51 meV, and so the Huang–Rhys factor is 25. That makes the band 0.60 eV wide at half its height in the cold, and 0.69 eV at 300 K. The two states' parabolas cross 1.6 eV up, which is the classical barrier to capture without light. Any error in HSE06's gap passes into these energies. This capture is at the level (+1/0), 1.59 eV above the valence-band top and 4.06 eV below the conduction-band bottom. That isn't among the levels above, since the state at a charge of +1 misses being stable by 0.08 eV where it comes nearest. In that state the hole traps itself. 36% of its orbital is on one O, with 34% on one S and 6% on one Y nearby. The O's 4 bonds to Y, of 2.24 to 2.32 Å, lengthen by between 0.03 and 0.12 Å.", "At a charge of −1, but for the move of the conduction-band bottom to HSE06's, electrons are bound hardly more deeply than in the perfect crystal, if at all, and may lie on the host. So that charge isn't counted. Whether a charge more negative than 0 is stable isn't known, since that turns on an energy that this method can't give.", "These numbers aren't settled, and are only for information. With the Fermi level at the valence-band top, the formation energy came out at 7.34 eV at a charge of −1 and 13.10 eV at −2. Counted from the valence-band top, the runs put the level (0/−1) at 5.19 eV.", "With the Fermi level at the valence-band top, the formation energy is 0.56 eV at a charge of +1. By these runs that charge is never stable.", "O₂ is taken as no richer than at 1000 K and 1 bar, and all else is at 0 K. With the Fermi level less than 0.76 eV above the valence-band top its energy is below zero, so it would form until it had pushed the Fermi level back.", "The size correction reaches 2.6 eV in the first supercell, so the energy at a charge of +4 and +3 is less sure. No charge more positive than +4 was calculated, though it may reach one, so a level may be missing, and the formation energy too high. At a charge of +4 it has moved so far that it is really an interstitial beside a vacancy. An electron that might trap itself beside it wasn't sought. Only the nearest neighbours are listed, so longer bonds may be left out. HSE06 often makes so wide a gap too narrow, by a few tenths of an eV or, in the widest, by over 2 eV, so levels may lie further from one edge or both than is given, and one just inside the true gap may be missed. The edges' error also passes into the formation energies of charged states, and of those with a shallow or localised carrier.", "The remaining notes are on the crystal's structure and ground state.", "Only estimates put some other structures of this formula higher, so one may still be lower. They rest partly on a stored DFT result in ABINIT's r²SCAN, shifted by a fit to the scale of our DFT code's r²SCAN, and partly on structures that a learned potential relaxed, and DFT didn't."]}, "run_times": {"this_property": ["Our DFT code, r²SCAN single point (40 atoms, 3×3×3 k-mesh): 11 s on 4 vCPUs (Intel Xeon 6975P-C).", "Our DFT code, HSE06 single point with band energies (40 atoms, 2×2×2 k-mesh, bands at 2 k-points): 1.7 min on 16 vCPUs (AMD EPYC).", "Our DFT code, r²SCAN single point with band energies (40 atoms, 32 k-points, bands at 4 k-points): 79 s on 4 vCPUs (AMD EPYC 7R43).", "Our DFT code, r²SCAN DFPT Γ-point phonons, permittivity and Born charges with their ground state (40 atoms, 3×3×3 k-mesh, further k-points of its own for the field's response): 6 s on one H100 GPU.", "pydefect, finite-size charge corrections, 66 runs: 2 to 5 s each on 4 vCPUs, summing to 2.7 min.", "Its runs, timed or not, include those on the perfect crystal, and any on an element, but not those behind its hull of competing phases."]}}